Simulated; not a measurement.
{"material": "amorphous Si₀.₉Mg₀.₁O₁.₉ on GaSb", "family": "amorphous insulators on silicon, germanium and other cubic channels", "design": {"channel": "GaSb", "host": "Si", "guest": "Mg", "share": 0.1, "nitrogen": 0}, "what": "one periodic stack of amorphous Si₀.₉Mg₀.₁O₁.₉ and GaSb(001), with two interfaces", "formula": "Ga48Mg6O126Sb40Si54", "method": "A stack is periodic, with two abrupt interfaces on GaSb(001), and has no native oxide, interlayer, hydrogen or fixed charge. Both of the channel's faces end in Ga. The insulator has just enough extra anions to take the electrons of the faces' cut bonds. The insulator was melted and quenched between the faces by the learned potential PET-MAD, with every mass set to 25 u, under restraints that keep the channel whole, its back bonds free of anions, the anions apart and the film unpolarised. Then r²SCAN relaxed it for up to about eight steps at one k-point, with the channel's inner planes held, and lined up the two sides by the potentials at their atoms. The insulator's edges are medians over 6 cells of the glass alone, which PET-MAD quenched and r²SCAN relaxed. They are from PBE0 with 1/ε∞ of exact exchange, in one snapshot of PET-MAD's zero-point and 300 K vibrations. The channel's edges are HSE06's at r²SCAN's lattice, with the valence edge raised as spin–orbit coupling raises r²SCAN's. The code is our DFT code, but for the channel's lattice and spin–orbit shift and the glass's ε∞, which are VASP's.", "check_against_measurements": {"summary": "This method failed its check, against internal photoemission from one group on 12 channels and photoemission from seven groups on silicon. Between channels, a change in the insulator's conduction edge over the channel's valence edge was 0.68 eV off (root mean square), where 0.5 was allowed and predicting no change gives 0.70. A change of insulator was 0.69 eV off for electrons, against 0.64, and 0.87 for holes, against 0.92. Without silica, both were about twice as far off as predicting no change. Against internal photoemission, the conduction edges of insulators other than silica lay 0.5 eV too low on silicon, on average, and 0.5 eV too high on germanium. Barriers for holes were 0.7 eV too high on average, and Al₂O₃'s and HfO₂'s on silicon 0.9 to 2.3 eV too high. Nine of the alloy channels weren't compared, SiGe among them. The channel's gap, which the barrier for electrons subtracts, is unchecked, as are the density, the permittivity and the bonds.", "properties": {}}, "caveats": ["The potential feels no long-range field, and it sets where the ions near the interface end up, and so the interface's dipole. Melting eight pairs again in r²SCAN moved their mean barriers by up to 0.7 eV, and the standard errors leave that out.", "A stack has a gap if r²SCAN gives it over 0.3 eV at its one k-point. The others are averaged in, and the mean is unsound if they are the majority.", "By our own rule, a cell is partly crystallised if its cations' strongest Bragg peak is over half a perfect crystal's. Glassy ones have 0.15 to 0.4 of it, and some lie between.", "The hybrid's gaps of these glasses can miss those of real films by about 2 eV either way. Silica's is 9.9 eV against a measured 8.9 (Afanas'ev and Stesmans, 2000)."], "this_stack": {"electron_barrier_ev": 3.206, "hole_barrier_ev": 5.147, "r2scan_gap_at_one_k_point_ev": 1.161}, "mean_of_all_stacks": {"electron_barrier_ev": 3.523, "hole_barrier_ev": 4.829, "percent_with_a_gap": 90.0}, "partly_crystallised": false, "strongest_bragg_peak_of_the_cations": 0.149, "mean_atom_of_the_channel_faces": {"bonds_to_insulator_anions": 1.938, "bonds_to_insulator_cations": 0.188, "bonds_along_the_face": 0.0, "share_with_under_four_bonds": 0.125}, "largest_force_left_ev_angstrom": 0.053, "quench_ps": 13.8, "structure_from_learned_potential": {"lattice_angstrom": [[12.272, 0.0, 0.0], [0.0, 12.272, 0.0], [0.0, 0.0, 33.928]], "sites_fractional": [["Ga", 0.9902, 0.0089, 0.4547], ["Ga", 0.2845, 0.2952, 0.4384], ["Ga", 0.0307, 0.5341, 0.4454], ["Ga", 0.2346, 0.7457, 0.4376], ["Ga", 0.511, 0.9816, 0.4808], ["Ga", 0.6958, 0.2266, 0.4531], ["Ga", 0.5012, 0.4946, 0.4598], ["Ga", 0.7394, 0.73, 0.4456], ["Sb", 0.1296, 0.3914, 0.3982], ["Sb", 0.3845, 0.1163, 0.4131], ["Sb", 0.1091, 0.8863, 0.4038], ["Sb", 0.3862, 0.6234, 0.406], ["Sb", 0.6138, 0.3778, 0.4061], ["Sb", 0.8659, 0.1348, 0.4111], ["Sb", 0.6139, 0.8834, 0.4137], ["Sb", 0.8761, 0.6209, 0.4012], ["Ga", 0.9975, 0.2509, 0.3624], ["Ga", 0.2533, 0.008, 0.3635], ["Ga", 0.9987, 0.7505, 0.3595], ["Ga", 0.2624, 0.51, 0.3579], ["Ga", 0.4907, 0.2433, 0.3625], ["Ga", 0.7467, 0.9998, 0.3651], ["Ga", 0.5052, 0.7567, 0.3629], ["Ga", 0.7475, 0.4938, 0.3607], ["Sb", 0.125, 0.125, 0.3165], ["Sb", 0.375, 0.375, 0.3165], ["Sb", 0.125, 0.625, 0.3165], ["Sb", 0.375, 0.875, 0.3165], ["Sb", 0.625, 0.125, 0.3165], ["Sb", 0.875, 0.375, 0.3165], ["Sb", 0.625, 0.625, 0.3165], ["Sb", 0.875, 0.875, 0.3165], ["Ga", 0.0, 0.0, 0.2713], ["Ga", 0.25, 0.25, 0.2713], ["Ga", 0.0, 0.5, 0.2713], ["Ga", 0.25, 0.75, 0.2713], ["Ga", 0.5, 0.0, 0.2713], ["Ga", 0.75, 0.25, 0.2713], ["Ga", 0.5, 0.5, 0.2713], ["Ga", 0.75, 0.75, 0.2713], ["Sb", 0.125, 0.375, 0.2261], ["Sb", 0.375, 0.125, 0.2261], ["Sb", 0.125, 0.875, 0.2261], ["Sb", 0.375, 0.625, 0.2261], ["Sb", 0.625, 0.375, 0.2261], ["Sb", 0.875, 0.125, 0.2261], ["Sb", 0.625, 0.875, 0.2261], ["Sb", 0.875, 0.625, 0.2261], ["Ga", 0.0, 0.25, 0.1809], ["Ga", 0.25, 0.0, 0.1809], ["Ga", 0.0, 0.75, 0.1809], ["Ga", 0.25, 0.5, 0.1809], ["Ga", 0.5, 0.25, 0.1809], ["Ga", 0.75, 0.0, 0.1809], ["Ga", 0.5, 0.75, 0.1809], ["Ga", 0.75, 0.5, 0.1809], ["Sb", 0.125, 0.125, 0.1356], ["Sb", 0.375, 0.375, 0.1356], ["Sb", 0.125, 0.625, 0.1356], ["Sb", 0.375, 0.875, 0.1356], ["Sb", 0.625, 0.125, 0.1356], ["Sb", 0.875, 0.375, 0.1356], ["Sb", 0.625, 0.625, 0.1356], ["Sb", 0.875, 0.875, 0.1356], ["Ga", 0.9944, 0.0061, 0.0923], ["Ga", 0.2392, 0.2632, 0.0895], ["Ga", 0.0023, 0.5006, 0.0896], ["Ga", 0.2554, 0.7407, 0.0905], ["Ga", 0.4963, 0.0056, 0.0912], ["Ga", 0.7491, 0.2528, 0.0915], ["Ga", 0.496, 0.5052, 0.0879], ["Ga", 0.7418, 0.7579, 0.0897], ["Sb", 0.1335, 0.3965, 0.0387], ["Sb", 0.3744, 0.1416, 0.0483], ["Sb", 0.1272, 0.8763, 0.0534], ["Sb", 0.377, 0.6334, 0.0371], ["Sb", 0.6291, 0.3806, 0.0465], ["Sb", 0.8716, 0.1289, 0.0463], ["Sb", 0.6177, 0.8889, 0.045], ["Sb", 0.8762, 0.6325, 0.0485], ["Ga", 0.9863, 0.2704, 0.0061], ["Ga", 0.2573, 0.9978, 0.0127], ["Ga", 0.986, 0.7783, 0.0089], ["Ga", 0.267, 0.5196, 0.9805], ["Ga", 0.5268, 0.2343, 0.0043], ["Ga", 0.7194, 0.0354, 0.0004], ["Ga", 0.468, 0.8029, 0.9961], ["Ga", 0.744, 0.519, 0.0039], ["O", 0.1047, 0.0558, 0.4836], ["O", 0.1068, 0.8532, 0.756], ["O", 0.9571, 0.8408, 0.9639], ["O", 0.2092, 0.1331, 0.6409], ["Si", 0.7958, 0.0467, 0.736], ["Si", 0.6137, 0.3479, 0.728], ["Si", 0.4049, 0.0666, 0.7496], ["O", 0.0745, 0.2383, 0.6901], ["O", 0.0398, 0.7906, 0.6004], ["O", 0.4106, 0.3981, 0.8881], ["O", 0.7109, 0.659, 0.9187], ["O", 0.8848, 0.2871, 0.665], ["Mg", 0.4215, 0.5233, 0.5631], ["O", 0.6123, 0.1275, 0.988], ["O", 0.3207, 0.3919, 0.9604], ["O", 0.708, 0.1914, 0.6341], ["O", 0.618, 0.141, 0.9068], ["Si", 0.3066, 0.416, 0.5105], ["Si", 0.7676, 0.4737, 0.5807], ["Si", 0.9671, 0.0741, 0.7972], ["Si", 0.8573, 0.4653, 0.8556], ["O", 0.507, 0.3004, 0.7071], ["O", 0.2217, 0.6625, 0.7559], ["Si", 0.4859, 0.7176, 0.6232], ["O", 0.2373, 0.2562, 0.7971], ["Si", 0.3075, 0.8527, 0.6602], ["Si", 0.733, 0.6745, 0.6401], ["O", 0.3546, 0.5087, 0.7371], ["O", 0.6682, 0.896, 0.5833], ["O", 0.5375, 0.4453, 0.8215], ["O", 0.8701, 0.9755, 0.598], ["Si", 0.0985, 0.1251, 0.6669], ["Si", 0.5758, 0.0851, 0.8668], ["Si", 0.3847, 0.3268, 0.927], ["O", 0.9266, 0.3273, 0.7414], ["O", 0.2996, 0.5511, 0.5134], ["O", 0.0429, 0.0747, 0.5609], ["Si", 0.836, 0.875, 0.9465], ["O", 0.4576, 0.2029, 0.5281], ["Si", 0.2707, 0.9279, 0.9417], ["O", 0.2421, 0.4777, 0.8021], ["O", 0.7517, 0.7962, 0.9728], ["Si", 0.3307, 0.0934, 0.6279], ["Si", 0.5875, 0.1949, 0.52], ["O", 0.6173, 0.7588, 0.7366], ["O", 0.4811, 0.8082, 0.5881], ["O", 0.0847, 0.4278, 0.548], ["O", 0.8932, 0.9579, 0.4911], ["Si", 0.6586, 0.7113, 0.9582], ["O", 0.643, 0.7405, 0.8515], ["O", 0.2094, 0.5251, 0.6794], ["O", 0.8449, 0.3983, 0.8129], ["Si", 0.2233, 0.6577, 0.5063], ["O", 0.4478, 0.9621, 0.7268], ["O", 0.1101, 0.0313, 0.7013], ["O", 0.2144, 0.8183, 0.9262], ["Si", 0.6755, 0.8495, 0.764], ["O", 0.4197, 0.779, 0.6622], ["O", 0.5492, 0.5624, 0.8845], ["O", 0.4479, 0.1116, 0.8607], ["O", 0.7478, 0.5425, 0.8554], ["O", 0.5891, 0.8894, 0.797], ["Si", 0.7362, 0.2242, 0.5891], ["Si", 0.0897, 0.5246, 0.661], ["O", 0.8955, 0.445, 0.5853], ["O", 0.1772, 0.687, 0.5499], ["O", 0.7234, 0.9348, 0.7313], ["O", 0.8577, 0.7488, 0.4771], ["O", 0.8257, 0.476, 0.9624], ["O", 0.4425, 0.8131, 0.848], ["O", 0.6398, 0.6177, 0.991], ["Si", 0.0672, 0.3629, 0.5075], ["Si", 0.5244, 0.4395, 0.8672], ["O", 0.6061, 0.7157, 0.6454], ["Si", 0.7961, 0.8704, 0.5889], ["Si", 0.3574, 0.1154, 0.5355], ["O", 0.0987, 0.0898, 0.7921], ["O", 0.3825, 0.6394, 0.8052], ["O", 0.3581, 0.0857, 0.582], ["Si", 0.0543, 0.7296, 0.5578], ["O", 0.5243, 0.5303, 0.515], ["O", 0.5984, 0.9543, 0.8682], ["O", 0.1914, 0.0121, 0.9646], ["Si", 0.5811, 0.8265, 0.5566], ["O", 0.9461, 0.2975, 0.9566], ["O", 0.3532, 0.8973, 0.9802], ["O", 0.9857, 0.4295, 0.4801], ["O", 0.7321, 0.2894, 0.9458], ["O", 0.2329, 0.1616, 0.5298], ["O", 0.2501, 0.8682, 0.7025], ["O", 0.0437, 0.8413, 0.68], ["Si", 0.4002, 0.244, 0.6892], ["O", 0.0075, 0.4498, 0.6856], ["O", 0.9167, 0.033, 0.7539], ["Si", 0.6206, 0.1723, 0.786], ["Si", 0.7747, 0.2181, 0.6736], ["Si", 0.0116, 0.4991, 0.5771], ["O", 0.8618, 0.1842, 0.5813], ["O", 0.4171, 0.1762, 0.6484], ["Si", 0.6398, 0.5992, 0.5185], ["Si", 0.8995, 0.8366, 0.5079], ["O", 0.3202, 0.3468, 0.6817], ["O", 0.0909, 0.6834, 0.8121], ["Si", 0.2194, 0.1257, 0.8056], ["O", 0.6585, 0.6262, 0.4725], ["Mg", 0.5169, 0.8423, 0.7044], ["O", 0.2557, 0.8115, 0.8109], ["O", 0.9005, 0.7174, 0.8334], ["Si", 0.27, 0.4407, 0.709], ["Si", 0.8475, 0.6992, 0.7877], ["O", 0.1357, 0.6294, 0.4698], ["Si", 0.5676, 0.8473, 0.8422], ["O", 0.2069, 0.6057, 0.9425], ["Si", 0.1054, 0.1279, 0.5227], ["O", 0.2193, 0.7785, 0.6364], ["Si", 0.9368, 0.3211, 0.7893], ["O", 0.6144, 0.3532, 0.8863], ["Si", 0.1637, 0.7569, 0.7827], ["O", 0.0549, 0.3695, 0.8012], ["Si", 0.196, 0.6968, 0.9086], ["O", 0.0251, 0.8074, 0.5215], ["O", 0.0903, 0.499, 0.6152], ["O", 0.7832, 0.6533, 0.6834], ["O", 0.1957, 0.3609, 0.4912], ["Si", 0.3426, 0.7363, 0.8354], ["Si", 0.0901, 0.7672, 0.643], ["O", 0.0432, 0.6519, 0.6623], ["O", 0.3284, 0.2117, 0.9148], ["O", 0.6514, 0.1624, 0.5602], ["Si", 0.3037, 0.571, 0.7758], ["Si", 0.1264, 0.9054, 0.7127], ["O", 0.6244, 0.7015, 0.5484], ["Mg", 0.925, 0.712, 0.6989], ["Si", 0.6229, 0.2654, 0.9214], ["Mg", 0.6742, 0.4661, 0.7952], ["O", 0.7587, 0.605, 0.7803], ["O", 0.8062, 0.7759, 0.6231], ["O", 0.9335, 0.7017, 0.7532], ["Si", 0.1796, 0.3698, 0.7859], ["Si", 0.0132, 0.6564, 0.8488], ["O", 0.2855, 0.6815, 0.8735], ["O", 0.3511, 0.3871, 0.5522], ["O", 0.2356, 0.111, 0.8529], ["O", 0.7813, 0.8171, 0.7905], ["Si", 0.6611, 0.6279, 0.877], ["O", 0.3814, 0.39, 0.4704], ["O", 0.1797, 0.3865, 0.7381], ["O", 0.9707, 0.5324, 0.854], ["O", 0.4424, 0.604, 0.6096], ["O", 0.8059, 0.9976, 0.9603], ["O", 0.7341, 0.5242, 0.5384], ["O", 0.0343, 0.2384, 0.5138], ["O", 0.92, 0.1987, 0.804], ["O", 0.7106, 0.298, 0.7022], ["O", 0.0012, 0.099, 0.6362], ["O", 0.6265, 0.4751, 0.7354], ["O", 0.804, 0.1016, 0.6931], ["Mg", 0.6875, 0.616, 0.7281], ["O", 0.7237, 0.1194, 0.7646], ["O", 0.6513, 0.2955, 0.4992], ["O", 0.2881, 0.7588, 0.4879], ["Si", 0.8422, 0.3633, 0.9395], ["O", 0.8337, 0.8161, 0.5484], ["O", 0.639, 0.1484, 0.8319], ["Si", 0.3339, 0.1082, 0.8843], ["O", 0.382, 0.0183, 0.505], ["O", 0.6061, 0.1049, 0.4834], ["O", 0.5056, 0.1269, 0.7719], ["O", 0.7349, 0.5635, 0.6142], ["Si", 0.9756, 0.3246, 0.6968], ["O", 0.3076, 0.0514, 0.7821], ["O", 0.5414, 0.7698, 0.9512], ["O", 0.3403, 0.9671, 0.6421], ["O", 0.7127, 0.3548, 0.5858], ["O", 0.3506, 0.1581, 0.7201], ["Mg", 0.8525, 0.8746, 0.8481], ["O", 0.5605, 0.88, 0.5151], ["O", 0.9824, 0.6197, 0.561], ["O", 0.0736, 0.694, 0.8887], ["O", 0.8284, 0.8567, 0.901], ["O", 0.5073, 0.2904, 0.9484], ["O", 0.9325, 0.9928, 0.8301], ["O", 0.3341, 0.9922, 0.9073], ["Si", 0.9444, 0.0847, 0.5931], ["O", 0.8602, 0.3837, 0.8924], ["O", 0.6302, 0.3006, 0.7733]]}, "structure_after_r2scan": {"lattice_angstrom": [[12.272, 0.0, 0.0], [0.0, 12.272, 0.0], [0.0, 0.0, 33.928]], "sites_fractional": [["Ga", 0.9941, 0.0104, 0.4559], ["Ga", 0.2856, 0.286, 0.4373], ["Ga", 0.0318, 0.5193, 0.4448], ["Ga", 0.2344, 0.7439, 0.4391], ["Ga", 0.5222, 0.968, 0.481], ["Ga", 0.7002, 0.222, 0.4539], ["Ga", 0.498, 0.4887, 0.4582], ["Ga", 0.7536, 0.7262, 0.4458], ["Sb", 0.1352, 0.3856, 0.3973], ["Sb", 0.3875, 0.1118, 0.4126], ["Sb", 0.1096, 0.8841, 0.4055], ["Sb", 0.386, 0.6236, 0.4069], ["Sb", 0.6162, 0.3725, 0.4071], ["Sb", 0.8668, 0.1326, 0.4121], ["Sb", 0.6212, 0.8754, 0.4152], ["Sb", 0.8798, 0.6125, 0.4011], ["Ga", 0.9964, 0.2494, 0.3621], ["Ga", 0.2524, 0.0063, 0.3634], ["Ga", 0.9984, 0.7492, 0.3601], ["Ga", 0.2636, 0.5108, 0.3576], ["Ga", 0.4899, 0.2432, 0.3622], ["Ga", 0.7467, 0.9992, 0.3654], ["Ga", 0.5066, 0.7566, 0.3631], ["Ga", 0.7463, 0.4915, 0.3605], ["Sb", 0.125, 0.125, 0.3165], ["Sb", 0.375, 0.375, 0.3165], ["Sb", 0.125, 0.625, 0.3165], ["Sb", 0.375, 0.875, 0.3165], ["Sb", 0.625, 0.125, 0.3165], ["Sb", 0.875, 0.375, 0.3165], ["Sb", 0.625, 0.625, 0.3165], ["Sb", 0.875, 0.875, 0.3165], ["Ga", 0.0, 0.0, 0.2713], ["Ga", 0.25, 0.25, 0.2713], ["Ga", 0.0, 0.5, 0.2713], ["Ga", 0.25, 0.75, 0.2713], ["Ga", 0.5, 0.0, 0.2713], ["Ga", 0.75, 0.25, 0.2713], ["Ga", 0.5, 0.5, 0.2713], ["Ga", 0.75, 0.75, 0.2713], ["Sb", 0.125, 0.375, 0.2261], ["Sb", 0.375, 0.125, 0.2261], ["Sb", 0.125, 0.875, 0.2261], ["Sb", 0.375, 0.625, 0.2261], ["Sb", 0.625, 0.375, 0.2261], ["Sb", 0.875, 0.125, 0.2261], ["Sb", 0.625, 0.875, 0.2261], ["Sb", 0.875, 0.625, 0.2261], ["Ga", 0.0, 0.25, 0.1809], ["Ga", 0.25, 0.0, 0.1809], ["Ga", 0.0, 0.75, 0.1809], ["Ga", 0.25, 0.5, 0.1809], ["Ga", 0.5, 0.25, 0.1809], ["Ga", 0.75, 0.0, 0.1809], ["Ga", 0.5, 0.75, 0.1809], ["Ga", 0.75, 0.5, 0.1809], ["Sb", 0.125, 0.125, 0.1356], ["Sb", 0.375, 0.375, 0.1356], ["Sb", 0.125, 0.625, 0.1356], ["Sb", 0.375, 0.875, 0.1356], ["Sb", 0.625, 0.125, 0.1356], ["Sb", 0.875, 0.375, 0.1356], ["Sb", 0.625, 0.625, 0.1356], ["Sb", 0.875, 0.875, 0.1356], ["Ga", 0.9985, 0.0015, 0.0927], ["Ga", 0.2426, 0.2595, 0.0894], ["Ga", 0.0039, 0.4996, 0.09], ["Ga", 0.2598, 0.7355, 0.0904], ["Ga", 0.498, 0.0027, 0.0909], ["Ga", 0.7523, 0.249, 0.0918], ["Ga", 0.4981, 0.503, 0.0879], ["Ga", 0.7437, 0.7551, 0.0899], ["Sb", 0.1322, 0.3898, 0.0383], ["Sb", 0.3737, 0.1352, 0.0469], ["Sb", 0.1296, 0.8702, 0.0532], ["Sb", 0.3777, 0.6239, 0.0362], ["Sb", 0.6305, 0.3749, 0.0468], ["Sb", 0.8713, 0.1191, 0.0467], ["Sb", 0.6181, 0.8817, 0.0446], ["Sb", 0.8765, 0.6279, 0.0481], ["Ga", 0.9877, 0.2588, 0.0074], ["Ga", 0.2599, 0.9879, 0.0116], ["Ga", 0.9875, 0.7732, 0.0093], ["Ga", 0.2642, 0.4986, 0.9825], ["Ga", 0.5296, 0.2265, 0.0054], ["Ga", 0.721, 0.0271, 0.0003], ["Ga", 0.473, 0.7888, 0.9958], ["Ga", 0.7492, 0.508, 0.0042], ["O", 0.1071, 0.0697, 0.4829], ["O", 0.1159, 0.834, 0.7575], ["O", 0.9584, 0.8414, 0.9653], ["O", 0.2205, 0.1119, 0.6409], ["Si", 0.8075, 0.0298, 0.7379], ["Si", 0.6237, 0.3279, 0.7294], ["Si", 0.4214, 0.0426, 0.7487], ["O", 0.0862, 0.2191, 0.69], ["O", 0.0533, 0.7831, 0.6028], ["O", 0.4129, 0.3802, 0.8874], ["O", 0.7177, 0.642, 0.919], ["O", 0.8944, 0.2675, 0.6665], ["Mg", 0.4294, 0.5112, 0.5619], ["O", 0.6125, 0.1186, 0.9887], ["O", 0.3223, 0.3745, 0.9601], ["O", 0.7163, 0.1749, 0.6357], ["O", 0.622, 0.1219, 0.9078], ["Si", 0.3115, 0.4046, 0.5093], ["Si", 0.7753, 0.4561, 0.5793], ["Si", 0.9851, 0.0526, 0.7968], ["Si", 0.8646, 0.4444, 0.8562], ["O", 0.5188, 0.2839, 0.7063], ["O", 0.2295, 0.6429, 0.7563], ["Si", 0.4957, 0.6987, 0.6241], ["O", 0.2516, 0.236, 0.7941], ["Si", 0.321, 0.8338, 0.6628], ["Si", 0.7452, 0.656, 0.6394], ["O", 0.3627, 0.4917, 0.7361], ["O", 0.6739, 0.8817, 0.5861], ["O", 0.5404, 0.4317, 0.8213], ["O", 0.8795, 0.957, 0.5986], ["Si", 0.1102, 0.105, 0.6671], ["Si", 0.5817, 0.0643, 0.8679], ["Si", 0.3871, 0.3101, 0.9267], ["O", 0.9409, 0.3071, 0.7424], ["O", 0.3019, 0.5393, 0.5117], ["O", 0.0518, 0.0572, 0.5618], ["Si", 0.837, 0.866, 0.9464], ["O", 0.4669, 0.1859, 0.5312], ["Si", 0.2756, 0.9109, 0.9416], ["O", 0.2556, 0.4568, 0.802], ["O", 0.7567, 0.7826, 0.9724], ["Si", 0.3425, 0.0723, 0.6282], ["Si", 0.5961, 0.1802, 0.5214], ["O", 0.6328, 0.7397, 0.7372], ["O", 0.4874, 0.793, 0.5906], ["O", 0.0946, 0.4454, 0.5417], ["O", 0.9054, 0.9612, 0.4954], ["Si", 0.6635, 0.6978, 0.9579], ["O", 0.6471, 0.7172, 0.8518], ["O", 0.2189, 0.5015, 0.6769], ["O", 0.8575, 0.3755, 0.8137], ["Si", 0.2211, 0.6434, 0.5063], ["O", 0.4602, 0.9362, 0.7262], ["O", 0.1227, 0.0116, 0.7016], ["O", 0.2229, 0.7985, 0.9268], ["Si", 0.684, 0.8314, 0.7661], ["O", 0.4318, 0.7578, 0.664], ["O", 0.5574, 0.5393, 0.8863], ["O", 0.4549, 0.0928, 0.8607], ["O", 0.7541, 0.5211, 0.8554], ["O", 0.5948, 0.867, 0.7985], ["Si", 0.7457, 0.2067, 0.5906], ["Si", 0.0977, 0.5041, 0.6598], ["O", 0.9041, 0.4281, 0.5784], ["O", 0.1776, 0.6695, 0.5508], ["O", 0.7296, 0.9217, 0.7348], ["O", 0.8775, 0.7567, 0.4734], ["O", 0.8309, 0.4599, 0.9631], ["O", 0.4481, 0.7923, 0.8496], ["O", 0.6433, 0.6046, 0.9906], ["Si", 0.0742, 0.3552, 0.5078], ["Si", 0.5276, 0.4198, 0.8671], ["O", 0.6176, 0.6956, 0.6456], ["Si", 0.8023, 0.8549, 0.5885], ["Si", 0.3669, 0.0974, 0.5365], ["O", 0.1157, 0.0676, 0.789], ["O", 0.3907, 0.6216, 0.8051], ["O", 0.3691, 0.0588, 0.5824], ["Si", 0.0596, 0.7221, 0.56], ["O", 0.5278, 0.5263, 0.5126], ["O", 0.6025, 0.9333, 0.8697], ["O", 0.1943, 0.9953, 0.9632], ["Si", 0.5867, 0.8133, 0.5588], ["O", 0.9466, 0.2781, 0.9575], ["O", 0.3586, 0.8853, 0.9802], ["O", 0.9895, 0.4045, 0.4772], ["O", 0.7323, 0.2766, 0.9458], ["O", 0.2428, 0.1456, 0.5331], ["O", 0.2615, 0.8482, 0.7048], ["O", 0.0555, 0.8209, 0.6822], ["Si", 0.413, 0.2243, 0.6889], ["O", 0.0169, 0.4307, 0.6856], ["O", 0.9296, 0.0123, 0.7541], ["Si", 0.6344, 0.1519, 0.7869], ["Si", 0.7846, 0.1983, 0.6751], ["Si", 0.0163, 0.493, 0.5751], ["O", 0.8713, 0.1663, 0.5837], ["O", 0.4279, 0.1588, 0.6475], ["Si", 0.6451, 0.5911, 0.5186], ["Si", 0.9092, 0.8363, 0.5084], ["O", 0.3297, 0.3249, 0.6826], ["O", 0.0987, 0.659, 0.8121], ["Si", 0.2345, 0.1061, 0.8038], ["O", 0.6743, 0.6281, 0.4749], ["Mg", 0.5356, 0.8206, 0.7034], ["O", 0.2617, 0.7902, 0.8125], ["O", 0.9102, 0.699, 0.8342], ["Si", 0.2788, 0.4215, 0.7084], ["Si", 0.8562, 0.6823, 0.7887], ["O", 0.1323, 0.6166, 0.4708], ["Si", 0.5733, 0.8258, 0.8438], ["O", 0.2107, 0.5865, 0.9434], ["Si", 0.1134, 0.1225, 0.5258], ["O", 0.2328, 0.7604, 0.6386], ["Si", 0.951, 0.3, 0.7904], ["O", 0.6155, 0.3288, 0.8841], ["Si", 0.1713, 0.7358, 0.7837], ["O", 0.0688, 0.3493, 0.8022], ["Si", 0.2035, 0.6769, 0.9095], ["O", 0.0312, 0.8035, 0.5249], ["O", 0.0907, 0.4776, 0.614], ["O", 0.7961, 0.636, 0.6829], ["O", 0.2016, 0.345, 0.4909], ["Si", 0.3493, 0.715, 0.8365], ["Si", 0.1035, 0.7505, 0.6445], ["O", 0.0556, 0.633, 0.662], ["O", 0.3331, 0.1936, 0.9143], ["O", 0.6627, 0.1459, 0.561], ["Si", 0.3134, 0.552, 0.7756], ["Si", 0.138, 0.8864, 0.7144], ["O", 0.6291, 0.6875, 0.5512], ["Mg", 0.9377, 0.6927, 0.6994], ["Si", 0.6245, 0.2475, 0.9214], ["Mg", 0.6789, 0.4513, 0.7962], ["O", 0.7689, 0.5868, 0.7812], ["O", 0.8159, 0.757, 0.6213], ["O", 0.9409, 0.6861, 0.7537], ["Si", 0.1919, 0.3502, 0.7854], ["Si", 0.0216, 0.6359, 0.8495], ["O", 0.2925, 0.6585, 0.8743], ["O", 0.3587, 0.3757, 0.5507], ["O", 0.2446, 0.0949, 0.8513], ["O", 0.7901, 0.7999, 0.7925], ["Si", 0.6677, 0.6066, 0.878], ["O", 0.3848, 0.3807, 0.4688], ["O", 0.1875, 0.3709, 0.7378], ["O", 0.9771, 0.513, 0.8549], ["O", 0.4515, 0.5858, 0.6101], ["O", 0.7987, 0.9876, 0.9582], ["O", 0.7322, 0.5077, 0.5387], ["O", 0.0461, 0.2381, 0.5254], ["O", 0.9393, 0.1768, 0.8049], ["O", 0.7225, 0.275, 0.7055], ["O", 0.0116, 0.078, 0.6372], ["O", 0.6389, 0.4554, 0.7364], ["O", 0.8127, 0.0809, 0.6943], ["Mg", 0.7019, 0.596, 0.728], ["O", 0.7452, 0.1091, 0.7674], ["O", 0.6554, 0.2842, 0.5011], ["O", 0.2838, 0.7485, 0.4899], ["Si", 0.8451, 0.3465, 0.9404], ["O", 0.8329, 0.8077, 0.546], ["O", 0.6474, 0.1238, 0.8327], ["Si", 0.3399, 0.0902, 0.884], ["O", 0.3907, 0.0053, 0.504], ["O", 0.6151, 0.0929, 0.4843], ["O", 0.5271, 0.0987, 0.7692], ["O", 0.7498, 0.5437, 0.6144], ["Si", 0.9873, 0.305, 0.6975], ["O", 0.3257, 0.0315, 0.782], ["O", 0.5469, 0.7568, 0.9505], ["O", 0.3542, 0.9485, 0.645], ["O", 0.7235, 0.3374, 0.5874], ["O", 0.3684, 0.1351, 0.7195], ["Mg", 0.8684, 0.8577, 0.8489], ["O", 0.5656, 0.8693, 0.518], ["O", 0.9805, 0.6174, 0.566], ["O", 0.0815, 0.6758, 0.8889], ["O", 0.8329, 0.8435, 0.9009], ["O", 0.51, 0.2766, 0.9477], ["O", 0.9551, 0.9694, 0.8297], ["O", 0.3372, 0.9739, 0.9064], ["Si", 0.9541, 0.0661, 0.5941], ["O", 0.8652, 0.3649, 0.8932], ["O", 0.6341, 0.2813, 0.775]]}, "definitions": "The barrier for holes is the channel's valence edge less the insulator's, and that for electrons is the insulator's conduction edge less the channel's. By our own rule, the glass's valence edge passes over one filled level for every 20 anions, which in oxides usually puts it 0.2 to 0.7 eV under the highest, and with nitrogen can put it further. Its conduction edge passes over up to as many empty levels that are spread over fewer than ten atoms.", "run_times": ["r²SCAN and HSE06 on the channel's crystal in our DFT code (8 atoms): 64 s on 16 vCPUs (AMD EPYC).", "melt, quench and vibrations of the glass with PET-MAD, 6 runs (116 atoms): 1,085 to 1,237 s each on 4 vCPUs (Intel Xeon).", "r²SCAN relaxation of the glass in our DFT code, 6 runs (116 atoms): 180 to 485 s each on 16 vCPUs (AMD EPYC, Intel Xeon).", "levels of the glass in our DFT code, once with HSE06 and twice with dielectric-dependent PBE0, 6 runs (116 atoms): 208 to 313 s each on 16 vCPUs (AMD EPYC).", "melt and quench of the insulator on the channel with PET-MAD, 10 runs (274 atoms): 1,250 to 1,542 s each on 16 vCPUs (AMD EPYC).", "r²SCAN relaxation of the stack in our DFT code, 10 runs (274 atoms): 437 to 1,394 s each on 16 vCPUs (Intel Xeon)."]}